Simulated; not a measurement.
{"formula": "Rb4BiF", "space_group": "Cmcm", "property": "spin–orbit splittings at the band edges", "method": {"name": "r²SCAN with spin–orbit coupling", "program": "dft", "known_error": "In our tests on 11 semiconductors with no atom heavier than tellurium, r²SCAN's split-off energies were typically 5% under the measured ones (in Carrier and Wei, arXiv:cond-mat/0403409), while its gaps are usually too narrow, and its spin splittings have had only one test against measurement (Sakano et al., arXiv:1205.3005)."}, "notes": ["The bands, and so the gap, were made self-consistent with spin–orbit coupling, with no atom moved.", "The crystal has an inversion, which with time reversal keeps every level twofold, so no band's spins are split.", "Coordinates of k are in the reciprocal axes of the conventional cell.", "The remaining notes are on the crystal's structure and ground state.", "The ground state's two gaps alone don't show whether spin–orbit coupling has inverted the bands.", "Without spin–orbit coupling, the gap in r²SCAN+rVV10 of a compound of Pb, Bi or Po can be far wider than the real one, as it is in PbTe and Bi₂Te₃.", "With spin–orbit coupling a gap in r²SCAN+rVV10 is usually too narrow, unless the bands are inverted, so it needn't be nearer the real one than the gap without."], "caution": "Some of these results are doubtful; see the notes after them.", "values": {"r²SCAN_gap_without_the_coupling_eV": 0.43, "r²SCAN_gap_with_the_coupling_eV": 0.27, "valence_top_at": "near k = (0, 0.83, 0.25)", "conduction_bottom_at": "Γ", "valence_spin_splitting_meV": 0, "valence_spin_splitting_coefficient_α_eV_Å": 0, "conduction_spin_splitting_meV": 0, "conduction_spin_splitting_coefficient_α_eV_Å": 0}, "structure": {"cell": {"a": 5.999, "b": 19.37, "c": 7.857}, "sites": [["Rb", "4a", 0, 0, 0], ["Rb", "4c", 0, 0.4244, 0.25], ["Rb", "8f", 0, 0.1898, 0.4993], ["Bi", "4c", 0, 0.6246, 0.25], ["F", "4c", 0, 0.9045, 0.25]], "relaxed_in": "r²SCAN+rVV10", "starting_structure": "a calculated one from the Alexandria database"}, "ground_state": {"method": "r²SCAN+rVV10", "program": "dft", "energy_above_hull_meV_per_atom": 7, "magnetic_order": "none"}, "notes_on_the_results": {"notes": ["In so narrow a gap the coupling may have inverted the bands, which this calculation doesn't check.", "Without the coupling, neither edge is a threefold level that lies clear of the other bands, so no split-off energy is given."]}, "run_times": {"this_property": ["r²SCAN single point, 2 runs (12 atoms): 11 s (24 k-points) and 25 s (120 k-points) on 4 vCPUs (Intel Xeon).", "r²SCAN single point with band energies (12 atoms, 48 k-points, bands at 66 k-points): 30 s on 16 vCPUs (Intel Xeon).", "r²SCAN single point with band energies (12 atoms, 48 k-points, bands at 8 k-points): 15 s on 4 vCPUs (Intel Xeon).", "r²SCAN+SOC single point with band energies (12 atoms, 36 k-points, with a search for the band edges over many further k-points): 27 s on 16 vCPUs (Intel Xeon).", "Together these used 19 vCPU-minutes."]}}